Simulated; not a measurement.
{"formula": "Zr2(PO4)2(SO4)", "space_group": "Pc", "property": "band gap", "method": {"name": "HSE06, without phonons or spin–orbit coupling, but for the values that name the coupling", "program": "dft"}, "notes": ["HSE06's band edges were sought on its k-mesh, at points where the ground state's bands lie at or near their edges, and where its own levels pointed to a narrower gap. So a place that symmetry doesn't fix is usually taken from those bands, and is only rough.", "Coordinates of k are in the reciprocal axes of the conventional cell."], "values": {"band_gap_eV": 6.23, "gap_type": "indirect", "valence_top_at": "Γ", "conduction_bottom_at": "near k = (0.31, 0.17, −0.36)", "least_direct_gap_eV": 6.26, "least_direct_gap_at": "near k = (0.13, 0.08, −0.19)", "band_gap_with_spin_orbit_eV": 6.22}, "structure": {"cell": {"a": 8.948, "b": 9.01, "c": 15.267, "beta": 125.39}, "sites": [["Zr", "2a", 0, 0.2111, 0], ["Zr", "2a", 0.2374, 0.213, 0.743], ["Zr", "2a", 0.5019, 0.2822, 0.511], ["Zr", "2a", 0.7382, 0.2818, 0.2414], ["P", "2a", 0.1185, 0.1377, 0.4788], ["P", "2a", 0.3362, 0.3624, 0.9813], ["P", "2a", 0.6204, 0.3668, 0.7701], ["P", "2a", 0.8407, -0.0008, 0.1227], ["S", "2a", 0.4102, 0.1386, 0.2709], ["S", "2a", 0.9055, 0.499, 0.126], ["O", "2a", 0.016, 0.0879, 0.7028], ["O", "2a", 0.0637, 0.0266, 0.9536], ["O", "2a", 0.063, 0.3998, 0.6846], ["O", "2a", 0.1713, 0.345, 0.9866], ["O", "2a", 0.1714, 0.1746, 0.5909], ["O", "2a", 0.2444, 0.1745, 0.1653], ["O", "2a", 0.2837, 0.162, 0.4741], ["O", "2a", 0.3094, 0.2616, 0.8924], ["O", "2a", 0.3534, 0.4761, 0.457], ["O", "2a", 0.4007, 0.0146, 0.8018], ["O", "2a", 0.4302, 0.2442, 0.3504], ["O", "2a", 0.4545, 0.3381, 0.7718], ["O", "2a", 0.5112, 0.3169, 0.0891], ["O", "2a", 0.5731, 0.1475, 0.2691], ["O", "2a", 0.5778, 0.3225, 0.6608], ["O", "2a", 0.6783, 0.1074, 0.5598], ["O", "2a", 0.6758, 0.4698, 0.2919], ["O", "2a", 0.737, 0.4197, 0.5484], ["O", "2a", 0.78, 0.2692, 0.8558], ["O", "2a", 0.8054, 0.1084, 0.1856], ["O", "2a", 0.8638, 0.0834, 0.0443], ["O", "2a", 0.8904, 0.4238, 0.2064], ["O", "2a", 0.9411, 0.3912, 0.0686], ["O", "2a", 0.9596, 0.236, 0.3948]], "relaxed_in": "r²SCAN", "starting_structure": "a calculated one from the Materials Project"}, "ground_state": {"method": "r²SCAN", "program": "dft", "energy_above_hull_meV_per_atom": 0, "band_gap_eV": 5.04, "magnetic_order": "none"}, "notes_on_the_results": {"notes": ["At their nearest, the two edges' k-points lie 0.25 Å⁻¹ apart.", "The gap with spin–orbit coupling is HSE06's, less the 0.01 eV that the coupling takes from the gap in r²SCAN on this structure."], "on_the_method": {"known_error": "In our tests on 19 crystals other than halides to which it gave over 6 eV, HSE06 missed the measured gap, mostly an edge of absorption, by 0.65 eV on average, and was usually too narrow."}}, "run_times": {"this_property": ["HSE06 single point with band energies (68 atoms, 4 k-points, bands at 6 k-points): 1.9 min on 32 vCPUs (Intel Xeon).", "r²SCAN+SOC single point with band energies (68 atoms, 12 k-points, with a search for the band edges over many further k-points): 18 min on 16 vCPUs (Intel Xeon).", "Together these used 5.8 vCPU-hours.", "Of these, the runs added for a study of the band edges with spin–orbit coupling (methods run: r²SCAN+SOC) used 4.8 vCPU-hours.", "A calculation may also rest on runs that weren't added for it."]}}